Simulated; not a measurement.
{"material": "amorphous Al₇₃Mg₂₇ oxide", "family": "silicate glasses and oxynitrides", "design": {"base": "Al", "second": "Mg", "second_percent": 27, "third": null, "third_percent": 0, "fourth": null, "fourth_percent": 0, "nitrogen": 0}, "nominal_atomic_percent": {"Al": 30.87, "Mg": 11.42, "O": 57.72}, "method": "One cell of this glass, which learned potentials quenched from the melt and DFT then relaxed. One cell's values scatter about the glass's. Springs kept the hot anions from pairing. So fast a quench leaves more disorder than a real glass has, and the composition may really crystallise or unmix. VASP then calculated the cells in r²SCAN+rVV10 at one k-point, without spin. A cell counts as relaxed if no force is over 0.15 eV/Å. A learned potential proposes how the ions follow a strain or a field, and directions in which it slides are pinned. That can leave one cell's modulus a fifth too high. The moduli are Voigt's averages, an upper bound. Neighbours are counted within 1.32 times the cation's usual distance to its three nearest anions, and their means are over the cations. The mean bond length averages each kind of bond's median. The formation energy is from the elements' crystals and molecules, whose runs had their own cutoff and k-meshes, with no correction. The electrons' responses are plain r²SCAN's. The spectrum is of independent electrons on a finer mesh, with the empty bands raised by HSE06's shift. Tauc's line is fitted where α is 30,000 to 200,000 per cm, and no gap is given where it ends well below the cells' lowest transitions. The index is at 633 nm, from ε∞ in a finite field, with that spectrum's dispersion.", "check_against_measurements": {"summary": "Against measurements on dense films and bulk glasses of oxides and oxynitrides, this method's mean error, and its root-mean-square error in a change, were: density 1% low and 5% (45 cases); Young's modulus 18% low and 21% (29 cases); index 1% high and 3% (34 cases); dielectric constant κ 3% low and 37% (76 cases); Tauc gap 13% low and 23% (31 cases, and 1 with no value). Over amorphous materials of all sorts, they were 1% high and 2% for 50 bond lengths, and 1% high and 13% for 53 coordination numbers. No formation energy or thermal conductivity was compared.", "properties": {"density": {"bar": "met", "least_change_taken_as_resolved": "12%"}, "Young's modulus": {"bar": "missed, with an error in a change of 21% (23% among films), against a bar of 11% and 64% for predicting no change", "least_change_taken_as_resolved": "26%"}, "refractive index": {"bar": "missed, with an error in a change of 4.1% among films, against a bar of 3.5% and 19% for predicting no change", "least_change_taken_as_resolved": "7%"}, "dielectric constant κ": {"bar": "missed, with an error in a change of 37% (45% among films), against a bar of 15% and 90% for predicting no change", "least_change_taken_as_resolved": "57%"}, "Tauc gap": {"bar": "missed, with an error in a change of 23%, against a bar of 9% and 39% for predicting no change", "least_change_taken_as_resolved": "26%"}, "mean bond length": {"bar": "missed, with an error in a change of 2.7% among films, against a bar of 2% and 22% for predicting no change", "least_change_taken_as_resolved": "4%"}, "mean coordination number": {"bar": "missed, with an error in a change of 13% (15% among films), against a bar of 10% and 69% for predicting no change", "least_change_taken_as_resolved": "17%"}}}, "atoms_in_the_cell": {"Al": 30, "Mg": 11, "O": 56}, "density_g_per_cm3": 3.01, "youngs_modulus_gpa": 137.476, "mean_coordination": 4.415, "mean_bond_length_angstrom": 1.855, "formation_energy_ev_per_atom": -3.137, "static_dielectric_constant": 8.486, "refractive_index": 1.661, "tauc_gap_ev": 5.079, "bulk_modulus_gpa": 108.853, "shear_modulus_gpa": 53.306, "electronic_dielectric_constant": 2.716, "hse06_gap_between_levels_at_gamma_ev": 4.918, "failures": [], "structure_from_the_learned_potential": {"cubic_cell_side_angstrom": 10.299, "positions_angstrom": {"Al": [[1.993, 8.062, 7.253], [3.029, 2.24, 3.785], [9.331, 8.501, 4.228], [4.141, 10.153, 7.113], [0.335, 3.634, 6.391], [5.907, 1.869, 3.139], [6.631, 8.546, 6.207], [9.289, 3.707, 1.706], [0.125, 0.928, 3.045], [8.722, 4.646, 9.116], [6.161, 3.023, 7.966], [6.495, 6.741, 8.975], [9.93, 1.769, 8.018], [2.862, 2.734, 7.255], [2.268, 8.091, 10.155], [9.109, 4.594, 4.497], [1.498, 8.467, 2.58], [5.059, 3.605, 5.403], [10.253, 9.863, 0.235], [2.685, 0.894, 9.738], [4.079, 9.82, 1.726], [4.311, 4.571, 9.68], [1.963, 3.664, 1.032], [5.436, 2.038, 0.372], [1.583, 5.332, 8.743], [6.809, 5.488, 6.506], [9.298, 9.395, 7.021], [4.335, 4.718, 2.671], [8.327, 8.181, 10.002], [1.685, 6.21, 4.586]], "Mg": [[7.314, 9.709, 2.39], [4.368, 7.465, 3.439], [1.386, 0.401, 5.565], [8.31, 1.593, 0.454], [0.161, 6.293, 0.755], [7.275, 6.271, 3.221], [5.285, 7.476, 0.855], [4.322, 6.988, 6.414], [4.769, 9.928, 4.324], [6.862, 10.061, 8.832], [7.942, 1.587, 5.481]], "O": [[8.522, 4.767, 2.863], [6.742, 0.711, 4.143], [6.606, 1.59, 1.587], [10.298, 5.373, 9.33], [6.495, 8.305, 9.864], [9.83, 1.016, 9.554], [3.18, 5.863, 3.656], [1.854, 4.259, 7.38], [4.438, 3.538, 8.213], [2.984, 3.513, 2.508], [1.668, 9.741, 9.771], [0.616, 7.594, 3.899], [5.935, 9.943, 7.077], [3.389, 0.173, 5.59], [8.877, 0.799, 6.991], [8.305, 9.865, 0.644], [6.46, 1.772, 9.198], [3.378, 1.16, 8.1], [5.35, 8.125, 5.056], [6.308, 2.689, 6.253], [4.268, 1.136, 3.078], [6.425, 7.077, 7.238], [1.875, 2.262, 0.056], [8.43, 3.57, 0.184], [8.169, 8.014, 3.041], [5.021, 6.123, 9.592], [1.471, 1.575, 3.922], [3.078, 9.027, 3.083], [8.355, 8.549, 5.751], [4.941, 3.68, 0.741], [9.271, 3.033, 5.227], [4.169, 0.809, 0.439], [0.532, 4.492, 1.587], [2.387, 6.906, 6.011], [5.167, 5.229, 5.958], [8.011, 6.32, 9.751], [7.864, 5.644, 5.169], [3.795, 8.58, 0.469], [9.49, 3.476, 7.834], [5.439, 6.128, 2.377], [1.106, 1.978, 6.878], [5.503, 9.011, 2.384], [10.005, 8.092, 0.118], [8.404, 8.873, 8.372], [9.4, 2.008, 2.162], [0.466, 5.001, 5.098], [7.094, 4.597, 8.05], [1.733, 7.276, 1.339], [0.727, 9.178, 6.792], [3.641, 8.565, 7.58], [2.632, 4.821, 10.095], [5.418, 3.53, 3.661], [9.809, 10.205, 4.346], [3.448, 2.909, 5.484], [0.639, 9.921, 1.94], [1.907, 7.077, 8.727]]}}, "structure_relaxed_by_dft": {"cubic_cell_side_angstrom": 10.286, "positions_angstrom": {"Al": [[2.001, 8.054, 7.245], [3.024, 2.237, 3.784], [9.317, 8.469, 4.222], [4.136, 10.148, 7.1], [0.331, 3.629, 6.376], [5.906, 1.862, 3.141], [6.629, 8.541, 6.203], [9.265, 3.691, 1.702], [0.12, 0.923, 3.045], [8.712, 4.637, 9.106], [6.157, 3.026, 7.958], [6.487, 6.736, 8.968], [9.922, 1.77, 8.007], [2.859, 2.734, 7.242], [2.243, 8.075, 10.145], [9.103, 4.597, 4.484], [1.492, 8.457, 2.584], [5.053, 3.611, 5.393], [10.241, 9.858, 0.231], [2.683, 0.892, 9.717], [4.067, 9.811, 1.73], [4.302, 4.57, 9.675], [1.953, 3.657, 1.033], [5.425, 2.041, 0.376], [1.58, 5.323, 8.739], [6.813, 5.494, 6.496], [9.29, 9.384, 7.009], [4.339, 4.698, 2.648], [8.319, 8.173, 9.988], [1.699, 6.195, 4.579]], "Mg": [[7.305, 9.696, 2.391], [4.365, 7.447, 3.437], [1.381, 0.394, 5.549], [8.291, 1.586, 0.45], [0.138, 6.287, 0.768], [7.264, 6.259, 3.204], [5.271, 7.474, 0.853], [4.328, 6.98, 6.425], [4.756, 9.91, 4.317], [6.852, 10.051, 8.821], [7.917, 1.6, 5.487]], "O": [[8.509, 4.767, 2.851], [6.741, 0.703, 4.143], [6.592, 1.575, 1.585], [10.285, 5.368, 9.33], [6.484, 8.302, 9.854], [9.813, 1.022, 9.544], [3.186, 5.841, 3.645], [1.853, 4.253, 7.376], [4.435, 3.535, 8.211], [2.978, 3.499, 2.5], [1.664, 9.732, 9.748], [0.617, 7.576, 3.904], [5.931, 9.941, 7.064], [3.378, 0.166, 5.58], [8.867, 0.801, 6.981], [8.299, 9.849, 0.646], [6.451, 1.772, 9.19], [3.379, 1.167, 8.085], [5.346, 8.112, 5.054], [6.295, 2.69, 6.246], [4.266, 1.136, 3.081], [6.423, 7.076, 7.234], [1.875, 2.263, 0.042], [8.408, 3.56, 0.183], [8.166, 7.991, 3.018], [5.007, 6.122, 9.571], [1.464, 1.574, 3.916], [3.071, 9.014, 3.091], [8.346, 8.535, 5.739], [4.937, 3.688, 0.756], [9.255, 3.032, 5.213], [4.162, 0.809, 0.44], [0.52, 4.478, 1.585], [2.4, 6.904, 5.998], [5.174, 5.234, 5.945], [8.0, 6.316, 9.75], [7.87, 5.655, 5.161], [3.77, 8.564, 0.485], [9.48, 3.474, 7.823], [5.436, 6.117, 2.365], [1.106, 1.971, 6.866], [5.495, 9.0, 2.386], [10.006, 8.085, 0.097], [8.387, 8.86, 8.354], [9.372, 1.996, 2.164], [0.472, 4.998, 5.094], [7.091, 4.597, 8.039], [1.716, 7.259, 1.347], [0.729, 9.164, 6.789], [3.646, 8.562, 7.577], [2.625, 4.817, 10.095], [5.416, 3.524, 3.652], [9.816, 10.166, 4.336], [3.447, 2.905, 5.473], [0.641, 9.911, 1.933], [1.913, 7.063, 8.713]]}}, "run_times": ["melt and quench on the learned potential PET-MAD-S 1.6 (with VASP's single points, to correct its pressure), 6 runs (97 to 99 atoms): 4,698 to 5,526 s each on 4 vCPUs (AMD EPYC).", "r²SCAN+rVV10 relaxation in VASP, 6 runs (97 to 99 atoms): 175 to 290 s each on 16 vCPUs (AMD EPYC).", "r²SCAN response to a field in VASP, 4 runs (97 atoms): 629 to 926 s each on 16 vCPUs (AMD EPYC).", "r²SCAN+rVV10 force constants in VASP, 4 runs (97 atoms): 505 to 742 s each on 16 vCPUs (AMD EPYC).", "r²SCAN+rVV10 elastic constants in VASP, 6 runs (97 to 99 atoms): 502 to 2,207 s each on 16 vCPUs (AMD EPYC).", "HSE06 levels in VASP, 4 runs (97 atoms): 122 to 129 s each on 16 vCPUs (AMD EPYC).", "r²SCAN optical spectrum in VASP, 4 runs (97 atoms): 260 to 531 s each on 16 vCPUs (AMD EPYC, Intel Xeon)."]}